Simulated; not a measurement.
{"material": "amorphous SiO₂/largely crystalline HfO₂ with an oxide layer of Sr", "family": "dipole layers between amorphous silica and largely crystalline hafnia", "design": {"dopant": "Sr", "codopant": null, "share": 50}, "added_cations_1e14_per_cm2": {"Sr": 7.26}, "method": "Learned potentials made this structure. NEP89 quenched the two films, and PET-MAD relaxed them, and then, with every mass set to 25 u, melted the middle of the stack at 5000 K, held it at 3200 K for 4.5 ps, cooled it to 1400 K in 9 ps and then to 100 K, and relaxed it. r²SCAN at 500 eV (PAW, Γ point, dipole correction) then relaxed it for up to 12 steps, towards 0.12 eV/Å. Atoms tagged 0 stayed where the potentials put them, and those tagged 2 moved as one body. The undoped stacks' and crystalline oxides' values were calculated beforehand in the DFT code, with the same PAW files. A threshold shift is the vacuum step of a blank, which is the same stack with a layer of HfO₂, less this stack's.", "check_against_measurements": "This method missed its check: for six elements, differences between mean shifts were 0.32 V off, where 0.25 was allowed and predicting no change gives 0.44. That supports a large change's direction, and not its size. The other quantities are unchecked. Measured with Sr alone, in other stacks: the most negative of five caps of unknown dose (Kirsch et al., Applied Physics Letters, 2008), whose shifts were 0.25 to 0.6 V in size (Sivasubramani et al., VLSI Symposium 2007).", "limits": "There is no silicon channel, gate metal or fixed charge, and the layer was put at the interface by hand. The potentials have no explicit long-range electrostatics. PET-MAD's energies favour large dipoles more than r²SCAN's do, so it probably exaggerates differences between layers. The slab's free faces can set its gap. The melt's height is fixed by an assumed volume for each oxide, which the added thickness mostly repeats.", "note": "This is one small glass. Its step scatters from glass to glass by 0.6 to 1.2 V, depending on the layer, so only the mean of many is a prediction. A state's shares are as the DFT code divides it among the atoms, and another division would give other shares.", "zero_of_the_shifts": "The blank only adds HfO₂ to HfO₂, which should shift nothing, yet its vacuum step lies 0.26 ± 0.05 V from that of the stack with no layer, for an unknown cause. So the zero of these shifts is unsure by about that much, and those from the blank were mostly more negative than the measured ones.", "threshold_shift_of_all_cells_V": {"mean": -1.185, "standard_error": 0.085, "cells": 127, "mean_from_the_stack_with_no_layer": -0.909}, "r2SCAN": {"vacuum_step_hafnia_less_silica_eV": -1.71, "slab_gap_eV": 2.701, "highest_filled_state_shares": {"O": 0.92, "Si": 0.0, "Hf": 0.0, "Sr": 0.07}, "lowest_empty_state_shares": {"O": 0.4, "Si": 0.0, "Hf": 0.6, "Sr": 0.0}, "threshold_shift_V": 0.344, "largest_force_left_eV_per_angstrom": 0.235, "dopants": {"Sr": {"effective_coordination_number": 4.64, "oxygen_bond_angstrom": 2.491, "share_of_its_oxygens_on_Si": 0.56, "share_of_its_oxygens_on_Hf": 0.48}}, "Si_O_Si_bridges": 42, "oxygens_on_one_Si": 12, "O_O_bonds": 0}, "structure_from_the_learned_potentials": {"cell_angstrom": [10.5, 10.5, 29.0], "elements": "O O O O O Si Si O Si Si Si Si O O O O O O Si O O O Si O Si Si O Si Si O O O O O O Si O O O O Si O O O O Si Si Si O O O Si Si Si O O O O O O O Si O O O Si O O Si Si O O Hf O O O Hf Hf O O O O Hf O O Hf O O Hf O Hf O O O Hf O O O O O Hf Hf O O O O O O O Hf O O O O O O O Hf Hf Hf Hf O O O O O Hf O O Hf Hf O O Hf Hf O O Hf Hf O Hf Hf O O Sr O Sr O O O Sr O Sr O Sr O Sr Sr Sr O", "tags": "0001110111010010110000111011001110100011000101001010110000100111100011111221121121211121112222111222211222222112111211222111222222121121121112211111111111111111", "positions_angstrom": [[0.65, 7.372, 8.571], [7.923, 1.244, 8.799], [8.606, 9.774, 5.786], [1.085, 2.34, 13.775], [3.103, 9.945, 10.357], [7.954, 6.586, 9.97], [7.054, 9.508, 6.229], [6.843, 6.683, 11.085], [8.214, 2.823, 9.21], [4.043, 3.269, 11.712], [3.577, 5.791, 7.161], [4.095, 10.083, 13.723], [9.646, 9.429, 8.094], [1.666, 3.479, 5.234], [8.889, 7.963, 10.083], [0.365, 2.667, 7.333], [5.398, 6.199, 14.246], [2.694, 6.5, 11.127], [6.63, 6.561, 6.964], [2.725, 1.775, 6.856], [2.504, 6.864, 6.562], [7.392, 6.573, 8.409], [1.125, 0.804, 13.184], [1.165, 0.933, 11.521], [7.104, 3.003, 12.034], [6.426, 0.661, 8.537], [5.61, 0.378, 9.89], [10.25, 4.327, 10.707], [10.016, 9.482, 6.526], [9.395, 3.806, 5.462], [9.621, 2.963, 10.035], [9.129, 5.463, 10.342], [4.848, 0.628, 14.652], [0.58, 0.2, 6.343], [3.808, 1.74, 11.288], [1.262, 1.297, 7.346], [8.175, 3.65, 7.775], [7.003, 2.709, 5.535], [7.103, 3.192, 10.356], [1.172, 4.532, 10.023], [0.353, 3.848, 6.186], [1.536, 0.612, 8.774], [5.041, 6.431, 7.253], [4.824, 9.98, 12.223], [3.737, 4.37, 6.416], [1.441, 3.88, 13.352], [5.783, 1.675, 5.845], [3.136, 2.977, 5.851], [7.901, 4.102, 12.873], [4.432, 2.27, 5.118], [2.528, 0.08, 13.622], [7.929, 3.869, 6.188], [2.616, 5.283, 10.146], [1.582, 0.002, 10.263], [6.676, 9.743, 7.802], [6.801, 7.912, 6.059], [5.627, 1.62, 7.479], [6.175, 0.134, 5.403], [2.991, 3.797, 12.844], [0.434, 5.36, 6.803], [0.163, 8.031, 6.109], [10.183, 8.457, 9.259], [0.493, 9.301, 10.373], [3.838, 4.21, 10.461], [4.192, 8.545, 14.175], [0.928, 6.899, 7.015], [2.892, 5.455, 8.593], [7.207, 5.324, 6.078], [4.371, 0.292, 10.906], [7.9, 5.548, 16.946], [0.207, 4.25, 12.303], [1.326, 4.816, 14.638], [0.106, 2.47, 18.406], [1.506, 0.057, 21.87], [10.251, 8.162, 23.88], [5.357, 1.041, 17.957], [6.866, 8.039, 18.216], [3.254, 1.474, 22.353], [6.124, 8.72, 16.557], [10.279, 0.923, 20.183], [6.755, 0.104, 23.824], [1.342, 0.928, 18.062], [10.252, 6.722, 22.356], [6.86, 6.356, 20.166], [5.444, 3.903, 18.841], [8.687, 5.401, 19.764], [5.002, 7.837, 22.066], [3.532, 9.4, 19.321], [1.698, 10.412, 19.726], [0.184, 3.325, 16.684], [5.003, 9.31, 23.454], [8.514, 5.308, 21.87], [3.253, 0.104, 23.826], [8.5, 7.834, 22.068], [2.018, 4.477, 16.57], [3.268, 1.238, 20.283], [10.1, 3.952, 19.815], [6.749, 8.163, 23.882], [5.003, 2.588, 22.063], [6.754, 5.353, 23.825], [5.003, 4.059, 23.453], [1.319, 5.218, 19.729], [4.926, 7.261, 18.599], [10.256, 5.353, 23.83], [3.253, 5.355, 23.828], [3.254, 8.164, 23.88], [8.514, 0.057, 21.87], [1.505, 5.307, 21.871], [10.255, 0.102, 23.828], [4.775, 7.318, 15.752], [6.403, 6.12, 16.855], [8.503, 2.585, 22.068], [3.127, 6.208, 20.135], [1.168, 8.695, 18.906], [8.715, 5.449, 15.603], [1.502, 7.835, 22.069], [10.232, 6.525, 20.253], [2.89, 7.683, 18.252], [3.252, 6.724, 22.355], [6.751, 6.724, 22.356], [1.503, 9.309, 23.455], [8.014, 4.334, 18.076], [6.785, 1.421, 20.194], [6.962, 2.652, 16.078], [5.008, 0.061, 21.869], [10.255, 2.912, 23.877], [8.504, 9.308, 23.455], [6.751, 2.914, 23.879], [1.506, 2.585, 22.066], [1.506, 4.059, 23.455], [8.368, 0.16, 19.649], [3.255, 2.913, 23.879], [6.574, 9.365, 19.731], [5.044, 5.565, 19.682], [6.752, 1.475, 22.354], [8.565, 6.695, 18.021], [1.299, 6.207, 17.97], [8.506, 4.059, 23.454], [4.993, 0.219, 19.736], [8.61, 1.667, 18.285], [6.725, 2.55, 17.997], [10.254, 1.472, 22.353], [5.004, 5.31, 21.869], [1.888, 3.687, 18.64], [5.158, 3.837, 14.884], [10.315, 0.118, 13.729], [3.308, 0.76, 16.539], [3.116, 8.616, 16.608], [8.56, 9.34, 18.155], [5.492, 3.362, 12.406], [9.169, 3.156, 14.728], [7.499, 1.537, 12.552], [7.786, 6.47, 13.489], [3.502, 5.975, 16.635], [4.673, 7.239, 12.092], [7.864, 8.79, 13.76], [10.332, 8.104, 17.022], [8.712, 10.013, 12.02], [7.106, 10.485, 15.137], [3.261, 3.12, 16.106]]}, "structure_after_r2SCAN": {"cell_angstrom": [10.5, 10.5, 29.0], "elements": "O O O O O Si Si O Si Si Si Si O O O O O O Si O O O Si O Si Si O Si Si O O O O O O Si O O O O Si O O O O Si Si Si O O O Si Si Si O O O O O O O Si O O O Si O O Si Si O O Hf O O O Hf Hf O O O O Hf O O Hf O O Hf O Hf O O O Hf O O O O O Hf Hf O O O O O O O Hf O O O O O O O Hf Hf Hf Hf O O O O O Hf O O Hf Hf O O Hf Hf O O Hf Hf O Hf Hf O O Sr O Sr O O O Sr O Sr O Sr O Sr Sr Sr O", "tags": "0001110111010010110000111011001110100011000101001010110000100111100011111221121121211121112222111222211222222112111211222111222222121121121112211111111111111111", "positions_angstrom": [[0.65, 7.372, 8.571], [7.923, 1.244, 8.799], [8.606, 9.774, 5.786], [0.738, 2.2, 13.745], [3.079, 9.884, 10.358], [7.902, 6.628, 9.978], [7.054, 9.508, 6.229], [6.774, 6.84, 11.072], [8.171, 2.821, 9.192], [3.867, 3.245, 11.554], [3.577, 5.791, 7.161], [4.045, 10.189, 13.681], [9.646, 9.429, 8.094], [1.666, 3.479, 5.234], [8.884, 7.959, 10.08], [0.365, 2.667, 7.333], [4.954, 6.079, 14.022], [2.407, 6.772, 10.968], [6.63, 6.561, 6.964], [2.725, 1.775, 6.856], [2.504, 6.864, 6.562], [7.392, 6.573, 8.409], [1.013, 0.692, 13.13], [1.19, 0.936, 11.501], [6.953, 2.959, 11.958], [6.426, 0.661, 8.537], [5.599, 0.329, 9.861], [10.151, 4.333, 10.669], [10.016, 9.482, 6.526], [9.395, 3.806, 5.462], [9.577, 2.966, 9.99], [9.004, 5.448, 10.351], [4.774, 0.632, 14.725], [0.58, 0.2, 6.343], [3.647, 1.893, 10.684], [1.262, 1.297, 7.346], [8.175, 3.65, 7.775], [7.003, 2.709, 5.535], [7.014, 3.189, 10.292], [1.09, 4.599, 10.027], [0.353, 3.848, 6.186], [1.536, 0.612, 8.774], [5.041, 6.431, 7.253], [4.764, 10.352, 12.206], [3.737, 4.37, 6.416], [1.23, 3.687, 13.278], [5.783, 1.675, 5.845], [3.136, 2.977, 5.851], [7.534, 4.162, 12.833], [4.432, 2.27, 5.118], [2.478, 0.191, 13.666], [7.929, 3.869, 6.188], [2.463, 5.459, 10.128], [1.561, -0.018, 10.251], [6.676, 9.743, 7.802], [6.801, 7.912, 6.059], [5.627, 1.62, 7.479], [6.175, 0.134, 5.403], [2.754, 3.434, 12.735], [0.434, 5.36, 6.803], [0.163, 8.031, 6.109], [10.178, 8.458, 9.262], [0.468, 9.304, 10.377], [3.764, 4.576, 10.699], [4.106, 8.605, 13.978], [0.928, 6.899, 7.015], [2.892, 5.455, 8.593], [7.207, 5.324, 6.078], [4.281, 0.4, 10.769], [7.617, 5.473, 16.78], [0.024, 4.15, 12.258], [1.204, 4.684, 14.518], [-0.237, 2.319, 18.221], [1.132, -0.162, 21.695], [9.877, 7.943, 23.705], [5.079, 0.901, 17.788], [6.47, 7.885, 18.054], [2.88, 1.255, 22.178], [5.602, 8.616, 16.49], [9.912, 0.73, 19.999], [6.381, -0.115, 23.65], [0.966, 0.749, 17.869], [9.878, 6.503, 22.181], [6.479, 6.18, 20.009], [5.096, 3.778, 18.674], [8.318, 5.255, 19.598], [4.628, 7.618, 21.891], [3.182, 9.309, 18.931], [1.326, 10.225, 19.514], [-0.135, 3.185, 16.518], [4.629, 9.091, 23.28], [8.14, 5.09, 21.695], [2.879, -0.114, 23.651], [8.126, 7.616, 21.893], [1.743, 4.297, 16.457], [2.903, 1.033, 20.111], [9.715, 3.798, 19.616], [6.375, 7.944, 23.708], [4.628, 2.369, 21.888], [6.38, 5.134, 23.65], [4.629, 3.841, 23.278], [0.941, 5.056, 19.555], [4.561, 7.078, 18.445], [9.882, 5.134, 23.655], [2.879, 5.136, 23.653], [2.88, 7.946, 23.706], [8.14, -0.162, 21.695], [1.131, 5.088, 21.696], [9.881, -0.116, 23.653], [4.396, 7.199, 15.538], [6.143, 6.075, 16.55], [8.129, 2.367, 21.893], [2.737, 6.058, 19.97], [0.806, 8.514, 18.682], [8.545, 5.41, 15.507], [1.128, 7.616, 21.894], [9.864, 6.36, 20.09], [2.521, 7.496, 18.012], [2.877, 6.506, 22.18], [6.376, 6.505, 22.181], [1.129, 9.091, 23.28], [7.65, 4.248, 17.891], [6.432, 1.252, 20.032], [6.673, 2.59, 15.94], [4.634, -0.158, 21.695], [9.881, 2.694, 23.702], [8.129, 9.09, 23.28], [6.377, 2.695, 23.704], [1.132, 2.366, 21.891], [1.131, 3.84, 23.28], [7.996, 0.009, 19.445], [2.881, 2.694, 23.704], [6.217, 9.199, 19.578], [4.656, 5.405, 19.537], [6.378, 1.257, 22.179], [8.214, 6.604, 17.898], [0.947, 6.015, 17.785], [8.132, 3.84, 23.28], [4.637, 0.056, 19.54], [8.251, 1.536, 18.11], [6.388, 2.456, 17.832], [9.88, 1.253, 22.178], [4.63, 5.091, 21.694], [1.539, 3.495, 18.523], [4.826, 3.636, 14.72], [10.314, -0.2, 13.578], [2.996, 0.548, 16.424], [2.652, 8.355, 16.306], [8.106, 9.269, 17.854], [5.291, 3.041, 12.286], [8.855, 3.09, 14.54], [7.58, 1.575, 12.473], [7.419, 6.456, 13.528], [3.214, 5.801, 16.528], [4.456, 7.287, 11.897], [7.792, 8.728, 14.087], [9.951, 7.964, 16.688], [8.488, 9.835, 12.162], [6.915, 10.369, 15.48], [2.972, 2.925, 16.026]]}, "run_times": ["melt and quench of 2 cells with the learned potential PET-MAD, 64 runs (160 atoms): 2,060 to 5,392 s each on 4 vCPUs (AMD EPYC, Intel Xeon).", "r²SCAN relaxation, 127 runs (160 atoms): 83 to 706 s each on 16 vCPUs (AMD EPYC, Intel Xeon).", "HSE06 single point, 4 runs (160 atoms): 406 to 810 s each on 16 vCPUs (AMD EPYC, Intel Xeon)."]}